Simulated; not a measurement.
{"formula": "SiO2", "space_group": "Ia-3d", "property": "electric field gradients and quadrupole couplings", "method": {"name": "r²SCAN", "program": "dft", "known_error": "In our tests on 74 crystals, 83 quadrupole couplings of various elements lay typically 10% from the measured ones, and within 25% four times in five, though small ones can be far off."}, "notes": ["The gradients are for atoms at rest. Vzz is the tensor's principal value of largest size. A coupling is the size of eQVzz/h, for the isotope's tabulated quadrupole moment Q (Stone, IAEA, INDC(NDS)-0833, 2021).", "The remaining notes are on the crystal's structure and ground state.", "The gap in r²SCAN is typically 20 to 30% too narrow, by our tests."], "caution": "The crystal's structure or ground state is in some doubt; see the notes after the results.", "structure": {"cell": {"a": 10.13}, "sites": [["Si", "24d", 0.375, 0, 0.25], ["O", "48g", 0.125, 0.2821, 0.9679]], "relaxed_in": "r²SCAN", "starting_structure": "a calculated one from the Open Quantum Materials Database"}, "values": {"sites": {"Si": {"Vzz_1e21_V_per_m2": 0.76, "asymmetry": 0.0}, "O": {"Vzz_1e21_V_per_m2": 9.35, "asymmetry": 0.09, "Vzz_axis": "at 16° to its shortest bond (to Si)", "isotope": "17O", "quadrupole_coupling_size_MHz": 5.79, "highest_NQR_line_MHz": 1.73}}}, "measured": ["Measured on SiO2 (P41212): field gradient asymmetry 0.125 (for O).", "Measured on SiO2 (P41212): quadrupole coupling 5.3 MHz (for O, for ¹⁷O)."], "ground_state": {"method": "r²SCAN", "program": "dft", "energy_above_hull_meV_per_atom": 14, "magnetic_order": "none"}, "notes_on_the_results": {"notes": ["Among the atoms of O, Vzz lies along 12 different directions.", "By Löwdin's projections, O's p orbital along the axis of Vzz holds 1.59 electrons, and the two across it 1.82 each on average. These counts move charge from anions to cations, so they compare only between sites with like neighbours, and to about 0.03 electron. In our tests such counts followed large changes of a gradient, but not always those of about 10%.", "The remaining notes are on the crystal's structure and ground state.", "The crystal lies 14 meV per atom above another structure of this formula, a measured one (COD 9005017) in space group P3_221."]}, "run_times": {"this_property": ["r²SCAN single point with electric field gradients (36 atoms, 5×5×5 k-mesh): 7 s on 16 vCPUs (Intel Xeon).", "r²SCAN single point (36 atoms, 5×5×5 k-mesh): 17 s on 16 vCPUs (Intel Xeon).", "Together these used 6.4 vCPU-minutes."]}}